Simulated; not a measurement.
{"formula": "AgPd2F6", "space_group": "C2/m", "property": "orbital make-up of the electronic states", "method": {"name": "r²SCAN, with Löwdin's projections of the states", "program": "our DFT code", "known_error": "In our tests on 61 crystals, our DFT code and VASP agreed within 0.05 eV on a centre and 1 point on a share nine times in ten, but another choice of orbitals often changes a share by 10 to 60% of itself, and typically moves a centre by 0.1 eV, or by 0.3 for an early metal's d and 0.7 for a metal's p."}, "notes": ["Our DFT code projects the states on free atoms' orbitals, made orthogonal by Löwdin's method, and our own script averages over energy, so counts and shares are approximate.", "A shell's centre is the mean energy of the middle 80% of its filled states, over all its element's atoms, and its marks are the means around their 10% and 90% points. Its count includes its share of the bonds, so a formally empty shell has one too.", "What a shell has below the lowest energy that is counted, as in the 2s bands of N, O and F, is left out, so its count can be short.", "Energies are from the valence-band top, and states are counted down to −12 eV. A shell may have gaps between its marks, so its centre is a mean and needn't be a level. Weight in a distant band can pull a mark far out, and the centre too.", "The shares of the highest filled and the lowest empty state are means over any states that are degenerate with them. Those within 0.3 eV can differ, since a flatter band nearby can outweigh that state.", "The rest of the states lies in shells that aren't named, such as most elements' outer s, or in no orbital, as between the atoms. Most metals' empty p shells aren't projected on, so their neighbours' counts and shares take in part of that weight.", "The remaining notes are on the crystal's structure and ground state.", "r²SCAN can choose the wrong magnetic order, or give one to a crystal that really has none."], "caution": "The crystal's structure or ground state is in some doubt; see the notes after the results.", "values": {"filled_shells": {"Ag 4d": {"electrons_per_atom": 9.4, "centre_eV": -2.9, "lower_mark_eV": -5.5, "upper_mark_eV": -1.7}, "Pd 4d": {"electrons_per_atom": 8.4, "centre_eV": -1.44, "lower_mark_eV": -5.8, "upper_mark_eV": -0.3}, "F 2p": {"electrons_per_atom": 5.6, "centre_eV": -4.57, "lower_mark_eV": -6.4, "upper_mark_eV": -1.9}}, "shares_within_0.3_eV_of_the_valence_band_top_percent": {"Pd 4d": 76, "F 2p": 14, "Ag 4d": 2, "the rest": 7}, "shares_within_0.3_eV_of_the_conduction_band_bottom_percent": {"Ag 4d": 48, "F 2p": 35, "Pd 4d": 15, "the rest": 2}, "shares_of_the_highest_filled_state_percent": {"Pd 4d": 63, "F 2p": 23, "Ag 4d": 8, "the rest": 5}, "shares_of_the_lowest_empty_state_percent": {"Ag 4d": 64, "F 2p": 34, "the rest": 2}, "other_spins_edge_below_the_valence_band_top_eV": 0.05, "other_spins_edge_above_the_conduction_band_bottom_eV": 1.25, "top_and_bottom_have_opposite_spins": true}, "structure": {"cell": {"a": 6.607, "b": 10.882, "c": 4.787, "beta": 118.41}, "sites": [["Ag", "2a", 0, 0, 0], ["Pd", "4f", 0.25, 0.25, 0.5], ["F", "4h", 0, 0.1476, 0.5], ["F", "8j", 0.2367, 0.3644, 0.8054]], "relaxed_in": "r²SCAN", "starting_structure": "a calculated one from the Alexandria database"}, "ground_state": {"method": "r²SCAN", "program": "our DFT code", "energy_above_hull_meV_per_atom": 104, "magnetic_order": "ferromagnetic", "kind_of_order_is_decided_in_this_method": false}, "notes_on_the_results": {"notes": ["The remaining notes are on the crystal's structure and ground state.", "Another structure of this formula, one from Alexandria in space group P4_2/mnm, lies 62 meV per atom below the crystal.", "The magnetic order is undecided, since the lowest states are too close to rank with confidence.", "The gap depends on the order: in r²SCAN and on the same k-points, another state, with opposed spins and no net moment, has a gap that is 0.13 eV wider.", "Without a U, the gap in r²SCAN of a compound with moments on an open d shell can be several times too narrow."]}, "run_times": {"this_property": ["Our DFT code, r²SCAN single point with density of states (9 atoms, 7×7×7 k-mesh, 13×13×13 k-mesh for the density of states, spin-polarised): 46 s on 16 vCPUs (AMD EPYC)."]}}